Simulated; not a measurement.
{"formula": "Zr2Ni6Ge", "space_group": "P-3m1", "property": "orbital make-up of the electronic states", "method": {"name": "r²SCAN, with Löwdin's projections of the states", "program": "our DFT code", "known_error": "In our tests on 61 crystals, our DFT code and VASP agreed within 0.05 eV on a centre and 1 point on a share nine times in ten, but another choice of orbitals often changes a share by 10 to 60% of itself, and typically moves a centre by 0.1 eV, or by 0.3 for an early metal's d and 0.7 for a metal's p."}, "notes": ["Our DFT code projects the states on free atoms' orbitals, made orthogonal by Löwdin's method, and our own script averages over energy, so counts and shares are approximate.", "A shell's centre is the mean energy of the middle 80% of its filled states, over all its element's atoms, and its marks are the means around their 10% and 90% points. Its count includes its share of the bonds, so a formally empty shell has one too.", "Energies are from the Fermi level, and states are counted down to −12 eV, or −17 for Zr 4d, Ge 4s and Ge 4p. A shell may have gaps between its marks, so its centre is a mean and needn't be a level. Weight in a distant band can pull a mark far out, and the centre too.", "Densities of states are of both spins, and are converged to about 5%, except beside narrow peaks and in dips. Those at the Fermi level are averaged over about 0.1 eV, so beside a steep edge they take in its tail.", "The rest of the states lies in shells that aren't named, such as most elements' outer s, or in no orbital, as between the atoms. Most metals' empty p shells aren't projected on, so their neighbours' counts and shares take in part of that weight."], "values": {"filled_shells": {"Zr 4d": {"electrons_per_atom": 3.1, "centre_eV": -2.83, "lower_mark_eV": -5.3, "upper_mark_eV": -0.7}, "Ni 3d": {"electrons_per_atom": 8.8, "centre_eV": -2.21, "lower_mark_eV": -3.8, "upper_mark_eV": -0.8}, "Ge 4s": {"electrons_per_atom": 1.4, "centre_eV": -10.07, "lower_mark_eV": -10.9, "upper_mark_eV": -4.3}, "Ge 4p": {"electrons_per_atom": 3.2, "centre_eV": -4.44, "lower_mark_eV": -6.4, "upper_mark_eV": -1.5}}, "states_at_the_fermi_level_per_eV_per_atom": 0.67, "mean_states_per_eV_per_atom_in_ranges_from_the_fermi_level": {"−1.5 to 0 eV": 1.32, "−0.3 to 0 eV": 0.57, "0 to 0.3 eV": 0.67, "0 to 1.5 eV": 0.67}, "shares_at_the_fermi_level_percent": {"Ni 3d": 61, "Zr 4d": 20, "Ge 4p": 7, "Ge 4s": 1, "the rest": 11}, "states_at_the_fermi_level_per_eV_per_atom_of_its_element": {"Zr 4d": 0.61, "Ni 3d": 0.61, "Ge 4s": 0.038, "Ge 4p": 0.4}}, "structure": {"cell": {"a": 5.047, "c": 5.412}, "sites": [["Zr", "2d", "1/3", "2/3", 0.1632], ["Ni", "6i", 0.1755, 0.8245, 0.6719], ["Ge", "1a", 0, 0, 0]], "relaxed_in": "r²SCAN", "starting_structure": "a calculated one from the Alexandria database"}, "ground_state": {"method": "r²SCAN", "program": "our DFT code", "energy_above_hull_meV_per_atom": 76, "magnetic_order": "none"}, "notes_on_the_results": {"notes": ["Within 1.5 eV of the Fermi level the density of states, per eV and atom and averaged over about 0.1 eV, is highest (2.18) at the lower end of that range. Within 1.5 eV of the Fermi level it is lowest (0.52) at +0.55 eV."]}, "run_times": {"this_property": ["Our DFT code, r²SCAN single point with density of states (9 atoms, 448 k-points, 2,700-point k-mesh for the density of states): 16 s on 16 vCPUs (AMD EPYC)."]}}